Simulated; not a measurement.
{"formula": "SnVO4", "space_group": "I4_1md", "property": "dielectric response", "method": {"name": "r²SCAN+U (U = 1 eV on V) finite displacements for the vibrations and the Born charges, by forces and Berry phases, and HSE06 perturbation theory for the electronic permittivity, at 0 K, in its magnetic order and averaged over that order's domains", "program": "dft", "known_error": "In our tests of this method on magnetic insulators in which HSE06 gave a value, most of them with a U, the electronic permittivity was typically 5% from the measured one (12 crystals, whose mean errors reached 10%), and the static one typically 7% (15, many measured at room temperature, whose mean errors reached 21%)."}, "notes": ["Perturbation theory here doesn't take r²SCAN with spin, so the electronic permittivity is HSE06's, on the same structure.", "The indices and the reflectance, at normal incidence, hold well below the gap and above the vibrations, and the polarisability is by Clausius and Mossotti's relation. A single permittivity is a mean over directions, and the single index and the reflectance follow from the mean electronic permittivity. The principal indices are listed lowest first, and the birefringence is their spread.", "Tensors have x along a and y in the plane of a and b, and a Born tensor is that of the atom at its site's listed position, with a row for each direction of the field. An element's sites are numbered in the structure's order.", "The listed frequencies are harmonic, at Γ and transverse, with each degenerate set given once. Stability away from Γ wasn't calculated.", "The static permittivity is for a cell that keeps its shape, so it leaves out any part from a piezoelectric strain.", "The values leave out spin–orbit coupling.", "The remaining notes are on the crystal's structure and ground state.", "r²SCAN+U can choose the wrong magnetic order, or give one to a crystal that really has none.", "A U can give moments to a compound with one d electron that really has none, as it does the metal SrVO₃, and VO₂, whose ions really pair."], "caution": "Some of these results are doubtful; see the notes after them.", "structure": {"cell": {"a": 6.512, "c": 6.206}, "sites": [["Sn", "4a", 0, 0, 0], ["V", "4a", 0, 0, 0.4977], ["O", "8b", 0, 0.1907, 0.2625], ["O", "8b", 0, 0.2028, 0.7421]], "relaxed_in": "r²SCAN+U (U = 1 eV on V)", "starting_structure": "a calculated one from the Alexandria database"}, "values": {"static_permittivity": 143, "electronic_permittivity": 5.41, "ionic_permittivity": 138, "refractive_index": 2.33, "principal_refractive_indices": [2.309, 2.309, 2.359], "birefringence": 0.051, "reflectance_below_the_gap": 0.159, "electronic_polarisability_Å3_per_formula_unit": 9.35, "static_permittivity_tensor": [[203, 0, 0], [0, 203, 0], [0, 0, 24.5]], "electronic_permittivity_tensor": [[5.33, 0, 0], [0, 5.33, 0], [0, 0, 5.57]], "born_charges_e": [{"site": "Sn", "mean": 4.71, "tensor": [[5.1, 0, 0], [0, 3.79, 0], [0, 0, 5.26]]}, {"site": "V", "mean": 6.08, "tensor": [[7.6, 0, 0], [0, 5.11, 0], [0, 0, 5.51]]}, {"site": "O1", "mean": -2.35, "tensor": [[-1.44, 0, 0], [0, -2.95, 0.83], [0, 0.75, -2.66]]}, {"site": "O2", "mean": -3.05, "tensor": [[-1.48, 0, 0], [0, -4.94, -0.55], [0, -0.59, -2.73]]}], "infrared_active_frequencies_cm-1": [93, 146, 235, 260, 279, 359, 370, 432, 483, 488, 542, 598, 653, 735], "permittivity_that_each_adds": [123, 6.62, 0.07, 0.55, 5.13, 0.09, 0.02, 0.45, 0.19, 1.13, 0.0, 0.03, 0.7, 0.01], "other_optical_frequencies_cm-1": [143, 148, 280, 283, 384, 422, 453, 518, 706, 796], "highest_polar_longitudinal_frequency_cm-1": 810}, "ground_state": {"method": "r²SCAN+U", "program": "dft", "energy_above_hull_meV_per_atom": 37, "magnetic_order": "antiferromagnetic"}, "notes_on_the_results": {"notes": ["Of the 138 that the ions add to the mean permittivity, 123 comes from the vibration at 93 cm⁻¹ (kinetic energy 67% O and 27% V). The polar vibrations' mean frequency, weighted by what each adds and taken over inverse squares, is 97 cm⁻¹.", "The lowest optical vibration's kinetic energy is 67% O and 27% V, and the highest one's 100% O.", "Where the gap without exact exchange is narrow or closed, as it is here, HSE06's electronic permittivity can be far off.", "For comparison, the crystal was relaxed again and calculated wholly in PBEsol, with a U of 2.4 eV on V. Its volume there is 0.2% larger. That gives a mean electronic permittivity of 6.78 and a static one of 102, with the lowest vibration at 106 cm⁻¹. That relaxation, and any run in PBEsol with phonons or Berry phases, count in this record's times, but not in its values.", "The remaining notes are on the crystal's structure and ground state.", "Another structure of this formula, one from the Materials Project in space group Cmmm, lies 13 meV per atom below the crystal."]}, "run_times": {"this_property": ["r²SCAN+U finite-difference Γ-point phonons with their ground state, 2 runs (24 atoms, spin-polarised): 57 min (96 k-points) and 2.8 h (360 k-points) on 16 vCPUs (AMD EPYC).", "r²SCAN+U single point with Berry-phase polarisation, 45 runs (24 atoms, 245 k-points, spin-polarised): 2.7 to 8.3 min each on 16 vCPUs, summing to 3.5 h.", "HSE06 single point (24 atoms, 32 k-points, spin-polarised): 4.3 min on 16 vCPUs (AMD EPYC).", "HSE06 DFPT permittivity and Born charges with their ground state (24 atoms, 32 k-points, spin-polarised): 40 min on 32 vCPUs (AMD EPYC).", "PBEsol+U single point, 4 runs (24 atoms, spin-polarised): from 14 s (18 k-points, light settings) to 68 s (32 k-points) on 4 vCPUs, summing to 2.1 min.", "PBEsol+U single point (24 atoms, 144 k-points, spin-polarised): 34 s on 16 vCPUs (AMD EPYC).", "PBEsol+U search for the lowest filling of the orbitals, 2 runs (24 atoms, 16 k-points, spin-polarised, light settings): 14 to 56 s each on 4 vCPUs (AMD EPYC).", "PBEsol+U relaxation (24 atoms, 32 k-points, spin-polarised, 8 steps): 71 s on 16 vCPUs (AMD EPYC).", "PBEsol+U single point with band energies, 2 runs (24 atoms, 144 k-points, spin-polarised): 35 s (bands at 50 k-points) and 54 s (bands at 89 k-points) on 16 vCPUs (AMD EPYC).", "PBEsol+U DFPT Γ-point phonons, permittivity and Born charges with their ground state (24 atoms, 96 k-points, 384-point k-mesh for the field's response in a reduced basis, spin-polarised): 1.8 h on 16 vCPUs (AMD EPYC).", "Together these used 168 vCPU-hours."]}}